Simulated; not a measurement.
{"formula": "SrCd2Sb2", "space_group": "P-3m1", "property": "relaxed structure and ground state", "method": {"name": "rev-vdW-DF2", "program": "VASP 6.6.1", "in_general": "The crystal is relaxed with density functional theory in VASP, a plane-wave PAW code, using rev-vdW-DF2, a nonlocal van der Waals functional, with spin. DFT starts from a learned potential's guess (PET-MAD or PET-OMat) where that lies near the starting structure, and from the starting structure too where the guess goes far. A few collinear magnetic orders are tried wherever a moment survives, and the relaxation keeps the starting symmetry unless such an order lowers it. All this is at 0 K, for perfectly ordered crystals, without zero-point energy, spin–orbit coupling or a Hubbard U. VASP gives the energies, forces and stresses, and our own optimiser moves the atoms and the cell, with the stress corrected for the finite cutoff."}, "structure": {"cell": {"a": 4.751, "c": 7.791}, "sites": [["Sr", "1a", 0, 0, 0], ["Cd", "2d", "1/3", "2/3", 0.3681], ["Sb", "2d", "1/3", "2/3", 0.7521]], "relaxed_in": "rev-vdW-DF2", "starting_structure": "a measured one from the Crystallography Open Database", "before_relaxation": {"space_group": "P-3m1", "cell": {"a": 4.709, "c": 7.822}, "sites": [["Sr", "1a", 0, 0, 0], ["Cd", "2d", "1/3", "2/3", 0.3692], ["Sb", "2d", "1/3", "2/3", 0.7492]]}}, "values": {"volume_Å3_per_atom": 30.46, "density_g_per_cm3": 6.06, "formation_energy_eV_per_atom": -0.517, "band_gap_eV": 0.0, "magnetic_order": "none"}, "measured": ["Measured at an unlisted temperature: a = 4.709 Å and c = 7.822 Å (Zeitschrift für Naturforschung B 33, 382, 1978; COD 7221362). The relaxed volume is 1.4% larger. In the measured cell, the relaxed fractional coordinates put every atom within 0.03 Å of its measured place."], "notes_on_the_results": {"notes": ["Relaxed SrCd₂Sb₂: space group P-3m1, 5 atoms in the primitive cell, 30.46 Å³ per atom, 6.06 g/cm³", "Neighbours: Sr has 6 Sb at 3.35 Å and 6 Cd at 3.97 Å. Cd has 4 Sb (3 at 2.90 and 1 at 2.99 Å), 3 Cd at 3.43 Å and 3 Sr at 3.97 Å. Sb has 4 Cd (3 at 2.90 and 1 at 2.99 Å) and 3 Sr at 3.35 Å.", "Formation energy: −0.517 eV per atom, from fcc Sr (space group Fm-3m), hcp Cd (space group P6_3/mmc) and rhombohedral Sb (space group R-3m).", "Magnetism: no moments. No lower state came from starting with parallel spins.", "Band gap (rev-vdW-DF2): none, as the valence and conduction bands overlap, by at least 0.08 eV. The density of states at the Fermi level, averaged over about 0.1 eV, is under 0.02 per eV per atom."]}, "run_times": {"this_calculation": ["VASP, rev-vdW-DF2 single point, 4 runs (5 atoms): from 30 s (196 k-points, light settings) to 84 s (375 k-points) on 16 vCPUs, summing to 3.7 min.", "The learned potential PET-OMat, finite-difference Hessian to precondition DFT's relaxation, 2 runs (5 atoms): 9 s each on 4 vCPUs (AMD EPYC).", "VASP, rev-vdW-DF2 relaxation, 2 runs (5 atoms, 3 steps): 2.2 min (75 k-points) and 2.7 min (196 k-points) on 16 vCPUs.", "VASP, rev-vdW-DF2 single point with band energies (5 atoms, 320 k-points, bands at 492 k-points): 3.2 min on 16 vCPUs (AMD EPYC).", "Together these used 3.2 vCPU-hours."]}}